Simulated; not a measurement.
{"material": "amorphous Ge₂₈As₂₇Te₂₆S₁₉", "family": "infrared chalcogenide glasses", "design": {"base": "Ge", "second": "As", "second_percent": 27, "third": "S", "third_percent": 19, "fourth": "Te", "fourth_percent": 26}, "nominal_atomic_percent": {"As": 27.0, "Ge": 28.0, "S": 19.0, "Te": 26.0}, "method": "One cell of this glass, which learned potentials quenched from the melt and DFT then relaxed. One cell's values scatter about the glass's. The melts were cooled under a load, which was chosen to bring six trial glasses near their measured densities. So fast a quench leaves more disorder than a real glass has, and the composition may really crystallise or unmix. VASP then calculated the cells in r²SCAN+rVV10 at one k-point, without spin. A cell counts as relaxed if no force is over 0.15 eV/Å. A learned potential proposes how the ions follow a strain or a field, and directions in which it slides are pinned. That can leave one cell's modulus a fifth too high. The moduli are Voigt's averages, an upper bound. Neighbours are counted within 0.4 Å of the sum of their covalent radii but not across four-membered rings, and their means are over the atoms. The mean bond length averages each kind of bond's median. The formation energy is from the elements' crystals and molecules, whose runs had their own cutoff and k-meshes, with no correction. The electrons' responses are plain r²SCAN's. The spectrum is of independent electrons on a finer mesh, with the empty bands raised by HSE06's shift. Tauc's line is fitted where α is 100,000 to 400,000 per cm. The index is at 1550 nm, from that spectrum alone. The index leaves out the defects' absorption, below the Tauc gap or under 0.25 eV in r²SCAN. A nearly gapless cell's index can be a fifth from the others'.", "check_against_measurements": {"summary": "Against measurements on chalcogenide films and glasses, this method's mean error, and its root-mean-square error in a change, were: density 3% low and 4% (32 cases, and 1 with no value); Young's modulus 14% low and 20% (32 cases); index 7% high and 11% (18 cases); dielectric constant κ 4% high and 24% (8 cases, and 2 with no value); Tauc gap 22% low and 29% (27 cases). Over amorphous materials of all sorts, they were 1% high and 2% for 50 bond lengths, and 1% high and 13% for 53 coordination numbers. Between like materials the Tauc gap did no better than predicting no change. There were too few cases to judge dielectric constant κ. No formation energy or thermal conductivity was compared.", "properties": {"density": {"bar": "met", "least_change_taken_as_resolved": "10%"}, "Young's modulus": {"bar": "missed, with an error in a change of 20%, against a bar of 13% and 44% for predicting no change", "least_change_taken_as_resolved": "22%"}, "refractive index": {"bar": "missed, with an error in a change of 11%, against a bar of 3.5% and 22% for predicting no change", "least_change_taken_as_resolved": "13%"}, "mean bond length": {"bar": "missed, with an error in a change of 2.7% among films, against a bar of 2% and 22% for predicting no change", "least_change_taken_as_resolved": "4%"}, "mean coordination number": {"bar": "missed, with an error in a change of 13% (15% among films), against a bar of 10% and 69% for predicting no change", "least_change_taken_as_resolved": "17%"}}, "failed": {"Tauc gap, between like materials": "an error in a change of 29%, against a bar of 9% and 24% for predicting no change"}}, "atoms_in_the_cell": {"As": 26, "Ge": 27, "S": 18, "Te": 25}, "density_g_per_cm3": 4.705, "youngs_modulus_gpa": 28.055, "mean_coordination": 2.833, "mean_bond_length_angstrom": 2.494, "formation_energy_ev_per_atom": -0.012, "static_dielectric_constant": 15.208, "refractive_index": 3.792, "tauc_gap_ev": 0.724, "bulk_modulus_gpa": 19.951, "shear_modulus_gpa": 11.083, "electronic_dielectric_constant": 11.844, "hse06_gap_between_levels_at_gamma_ev": 0.53, "failures": [], "structure_from_the_learned_potential": {"cubic_cell_side_angstrom": 13.894, "positions_angstrom": {"As": [[2.802, 8.693, 2.663], [12.7, 8.644, 9.781], [0.317, 2.208, 2.176], [4.066, 3.962, 7.971], [3.011, 7.792, 7.671], [6.121, 7.479, 13.593], [7.38, 3.899, 0.291], [2.249, 6.263, 2.506], [1.956, 6.613, 0.079], [13.497, 1.583, 12.072], [0.922, 0.51, 3.869], [10.618, 8.61, 11.219], [2.098, 4.26, 13.193], [11.193, 2.725, 9.731], [13.706, 5.73, 2.787], [6.616, 8.898, 1.697], [9.584, 9.921, 0.583], [5.07, 8.167, 3.526], [4.771, 5.424, 6.092], [6.759, 1.603, 1.065], [1.496, 12.633, 11.34], [10.466, 6.698, 8.341], [9.874, 12.044, 11.563], [8.164, 3.596, 4.436], [6.042, 12.319, 2.725], [11.328, 10.429, 12.789]], "Ge": [[13.489, 7.033, 0.762], [4.361, 10.546, 7.613], [4.942, 5.164, 9.904], [3.91, 12.336, 10.776], [5.391, 10.465, 4.355], [7.731, 1.394, 3.445], [4.803, 1.747, 10.625], [9.307, 1.888, 8.352], [6.729, 7.383, 6.622], [4.292, 1.107, 4.476], [8.764, 5.194, 9.236], [6.015, 1.413, 8.306], [13.466, 12.247, 5.832], [13.06, 3.788, 6.502], [2.829, 8.294, 10.067], [2.119, 5.46, 7.906], [12.029, 4.756, 8.481], [12.698, 9.456, 3.152], [0.741, 8.731, 6.994], [1.892, 9.513, 4.839], [13.861, 0.553, 0.362], [2.031, 1.635, 5.955], [10.22, 1.033, 1.269], [8.882, 4.304, 2.159], [11.639, 1.318, 5.668], [9.827, 7.47, 0.521], [12.486, 10.877, 8.8]], "S": [[9.769, 0.555, 6.568], [4.179, 13.58, 2.665], [11.753, 13.506, 0.497], [5.571, 3.717, 11.493], [9.553, 0.148, 3.213], [8.221, 6.933, 12.911], [10.78, 3.189, 1.471], [7.894, 0.522, 9.39], [11.527, 3.405, 4.907], [8.029, 3.681, 7.739], [8.482, 0.72, 13.793], [9.542, 6.45, 2.492], [3.443, 6.357, 11.097], [11.665, 6.709, 13.33], [12.546, 0.03, 4.039], [3.43, 11.207, 5.288], [13.649, 9.223, 1.15], [0.336, 11.002, 3.874]], "Te": [[1.128, 11.194, 8.135], [9.335, 6.888, 5.99], [11.322, 10.722, 6.477], [6.884, 10.36, 6.552], [1.538, 4.436, 5.502], [13.421, 1.361, 7.57], [8.992, 10.22, 9.881], [5.506, 3.786, 4.163], [1.659, 12.5, 0.061], [10.369, 10.54, 2.995], [2.733, 2.697, 1.35], [4.162, 13.228, 8.273], [1.894, 1.357, 10.722], [5.474, 13.724, 12.298], [13.411, 3.947, 13.079], [5.372, 10.892, 0.587], [6.85, 6.984, 9.438], [0.313, 5.144, 9.832], [11.85, 13.014, 10.138], [5.382, 5.375, 1.103], [9.595, 4.002, 11.361], [4.861, 9.884, 10.665], [6.551, 0.116, 5.426], [12.856, 7.324, 4.635], [0.745, 9.149, 11.49]]}}, "structure_relaxed_by_dft": {"cubic_cell_side_angstrom": 13.94, "positions_angstrom": {"As": [[2.857, 8.726, 2.657], [12.751, 8.634, 9.836], [0.219, 2.255, 2.112], [4.06, 3.812, 8.049], [3.03, 7.712, 7.701], [6.179, 7.545, 13.568], [7.418, 3.927, 0.255], [2.298, 6.284, 2.525], [1.957, 6.648, 0.093], [13.187, 1.691, 12.118], [0.881, 0.557, 3.795], [10.633, 8.651, 11.233], [2.238, 4.264, 13.268], [11.268, 2.676, 9.683], [13.779, 5.778, 2.784], [6.626, 8.986, 1.644], [9.563, 9.938, 0.581], [5.128, 8.209, 3.523], [4.862, 5.366, 6.298], [6.72, 1.659, 1.017], [1.569, 13.03, 11.353], [10.435, 6.731, 8.393], [9.908, 12.134, 11.634], [8.222, 3.608, 4.404], [6.035, 12.401, 2.729], [11.342, 10.462, 12.836]], "Ge": [[13.519, 7.074, 0.744], [4.473, 10.614, 7.613], [4.925, 5.039, 9.985], [3.902, 12.401, 10.763], [5.466, 10.533, 4.375], [7.691, 1.433, 3.406], [4.848, 1.653, 10.663], [9.342, 1.877, 8.349], [6.695, 7.358, 6.651], [4.265, 1.293, 4.383], [8.772, 5.145, 9.29], [6.049, 1.398, 8.426], [13.659, 12.312, 5.898], [13.084, 3.855, 6.549], [2.836, 8.233, 10.097], [2.133, 5.391, 8.005], [12.016, 4.794, 8.516], [12.745, 9.515, 3.16], [0.766, 8.669, 6.995], [1.924, 9.48, 4.849], [13.689, 0.612, 0.264], [1.958, 1.676, 5.895], [10.188, 0.972, 1.272], [8.925, 4.301, 2.131], [11.714, 1.293, 5.7], [9.843, 7.492, 0.527], [12.624, 10.902, 8.887]], "S": [[9.812, 0.564, 6.558], [4.168, 13.666, 2.687], [11.725, 13.413, 0.67], [5.682, 3.642, 11.546], [9.491, 0.146, 3.22], [8.269, 6.957, 12.913], [10.81, 3.13, 1.47], [7.992, 0.489, 9.426], [11.645, 3.375, 4.895], [8.077, 3.666, 7.726], [8.44, 0.703, 13.833], [9.548, 6.455, 2.489], [3.427, 6.29, 11.156], [11.682, 6.733, 13.367], [12.61, 13.922, 4.083], [3.463, 11.182, 5.292], [13.679, 9.271, 1.156], [0.383, 11.03, 3.912]], "Te": [[1.234, 11.099, 8.202], [9.332, 6.846, 6.064], [11.471, 10.866, 6.548], [6.994, 10.503, 6.542], [1.474, 4.521, 5.55], [13.565, 1.404, 7.592], [9.001, 10.315, 9.962], [5.603, 4.0, 4.191], [1.534, 12.658, 0.017], [10.387, 10.552, 2.987], [2.692, 2.715, 1.434], [4.145, 13.301, 8.234], [2.149, 1.657, 10.973], [5.695, 13.58, 12.177], [13.556, 3.993, 13.161], [5.24, 10.943, 0.638], [6.781, 6.896, 9.417], [0.28, 5.103, 9.892], [12.01, 13.028, 10.304], [5.445, 5.438, 1.049], [9.697, 3.9, 11.367], [4.806, 9.903, 10.767], [6.479, 0.293, 5.442], [12.77, 7.316, 4.567], [0.77, 9.136, 11.506]]}}, "run_times": ["melt and quench on a learned NEP in LAMMPS, and an anneal on PET-MAD-S 1.6, 6 runs (96 to 104 atoms): 1,545 to 1,751 s each on 4 vCPUs (AMD EPYC).", "r²SCAN+rVV10 relaxation in VASP, 6 runs (96 to 104 atoms): 631 to 1,416 s each on 16 vCPUs (AMD EPYC).", "r²SCAN response to a field in VASP, 4 runs (96 to 104 atoms): 2,117 to 4,062 s each on 16 vCPUs (AMD EPYC).", "r²SCAN+rVV10 force constants in VASP, 3 runs (96 to 104 atoms): 478 to 1,087 s each on 16 vCPUs (AMD EPYC, Intel Xeon).", "r²SCAN+rVV10 elastic constants in VASP, 6 runs (96 to 104 atoms): 954 to 1,570 s each on 16 vCPUs (AMD EPYC, Intel Xeon).", "HSE06 levels in VASP, 4 runs (96 to 104 atoms): 180 to 207 s each on 16 vCPUs (AMD EPYC).", "r²SCAN optical spectrum in VASP, 4 runs (96 to 104 atoms): 311 to 673 s each on 16 vCPUs (AMD EPYC, Intel Xeon)."]}